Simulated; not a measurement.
{"formula": "TiSn(PO4)2", "space_group": "P2_1/m", "property": "relaxed structure and formation energy", "method": {"name": "r²SCAN", "program": "dft", "known_error": "On oxides and halides in our tests, it missed measured formation enthalpies by 0.07 eV per atom and volumes by 1% on average. Its competing phases and elements may have used any of our builds. Put on one zero, their energies agreed within 0.13 meV per atom in nine of ten, but about one magnetic run in fifty ended in another state."}, "notes": ["A learned potential took the relaxation's first steps, and DFT finished it. No distortion of lower symmetry was looked for, except any that an order of spins or orbitals brings, so the crystal may be unstable against one.", "The values with spin–orbit coupling rest on a further run, with no atom moved. All the others leave it out.", "The hull is built from a list of measured and predicted phases of these elements, in the same method. Most of those were relaxed by a learned potential and then loosely by DFT, which in a few left the potential's cell as it was.", "In our tests the cohesive energies of 22 transition metals missed by 0.4 eV per atom on average, and a compound carries its elements' errors in proportion.", "A label such as P1 counts that element's sites, in the structure's order.", "The gap in r²SCAN is typically 20 to 30% too narrow, by our tests."], "structure": {"cell": {"a": 4.99, "b": 6.25, "c": 10.517, "beta": 100.52}, "sites": [["Ti", "2e", 0.1625, 0.25, 0.2021], ["Sn", "2e", 0.2719, 0.25, 0.6803], ["P", "2e", 0.8072, 0.25, 0.3752], ["P", "2e", 0.8806, 0.25, 0.8991], ["O", "2e", 0.1642, 0.25, 0.8662], ["O", "2e", 0.4986, 0.25, 0.3234], ["O", "2e", 0.867, 0.25, 0.5186], ["O", "2e", 0.9079, 0.25, 0.0488], ["O", "4f", 0.0543, 0.5675, 0.692], ["O", "4f", 0.28, 0.546, 0.1536]], "relaxed_in": "r²SCAN", "before_relaxation": {"source": "a calculated one from the Alexandria database", "space_group": "P2_1/m", "cell": {"a": 5.065, "b": 6.347, "c": 10.831, "beta": 102.31}, "sites": [["Ti", "2e", 0.1573, 0.25, 0.2023], ["Sn", "2e", 0.2865, 0.25, 0.6916], ["P", "2e", 0.8119, 0.25, 0.3709], ["P", "2e", 0.8909, 0.25, 0.8988], ["O", "2e", 0.176, 0.25, 0.8731], ["O", "2e", 0.501, 0.25, 0.3177], ["O", "2e", 0.8754, 0.25, 0.5117], ["O", "2e", 0.9139, 0.25, 0.0457], ["O", "4f", 0.0548, 0.5686, 0.6957], ["O", "4f", 0.2727, 0.5495, 0.1566]]}}, "values": {"formation_energy_eV_per_atom": -2.43, "energy_above_hull_meV_per_atom": 73, "cohesive_energy_eV_per_atom": 5.55, "band_gap_eV": 2.22, "gap_is_direct": false, "least_direct_gap_eV": 2.31, "density_g_per_cm3": 3.67, "volume_Å3_per_atom": 13.44, "magnetic_order": "none", "formation_energy_with_spin_orbit_eV_per_atom": -2.428, "band_gap_with_spin_orbit_eV": 2.22, "least_direct_gap_with_spin_orbit_eV": 2.3, "dimensions_of_bonding": 3, "is_polar": false, "nearest_neighbours_Å": {"P–O": 1.48, "Ti–O": 1.86, "Sn–O": 2.12}, "neighbours": {"Ti": "6 O at 1.86 to 2.04 Å", "Sn": "6 O (4 at 2.12 to 2.39 and 2 at 2.87 Å) [2 more O at 3.33 Å]", "P1 and P2": "4 O at 1.48 to 1.57 Å", "O1": "1 P at 1.52 Å and 1 Sn at 2.12 Å (P–O–Sn 128°)", "O2 and O4": "1 P at 1.54 to 1.56 Å and 1 Ti at 1.86 to 1.91 Å (P–O–Ti 143 to 159°)", "O3": "1 P at 1.48 Å and 1 Sn at 2.39 Å (P–O–Sn 135°)", "O5": "1 P at 1.57 Å, 1 Ti at 2.04 Å and 1 Sn at 2.28 Å", "O6": "1 P at 1.55 Å, 1 Ti at 2.03 Å (P–O–Ti 133°) and 1 Sn at 2.87 Å"}, "shortest_distances_of_other_pairs_Å": {"Sn–P": 3.19}, "lowest_mixture_of_other_formulas": [{"formula": "Ti4Sn(PO4)6", "space_group": "R-3", "share_of_atoms": 0.729, "formation_energy_eV_per_atom": -2.693, "structure_is_by_analogy": true}, {"formula": "Sn3(PO4)2", "space_group": "P2_1/c", "share_of_atoms": 0.271, "formation_energy_eV_per_atom": -1.993, "structure_is_from": "the Materials Project"}], "energy_above_that_mixture_meV_per_atom": 73}, "notes_on_the_results": {"notes": ["Through its 6 O, Ti shares an edge with 1 P, and corners with 4 Sn and 4 P. Through its 6 O, Sn shares an edge with 1 P, and corners with 4 Ti and 4 P. Through its 4 O, P1 shares an edge with 1 Ti, and corners with 1 Ti and 3 Sn. Through its 4 O, P2 shares an edge with 1 Sn, and corners with 3 Ti and 1 Sn.", "The formation energy is relative to ω-Ti (lower in r²SCAN than its usual form), grey Sn, black P (measured enthalpies usually start from red P or else from white P, which lies higher) and O₂ molecules.", "No moments survive from a start with parallel spins.", "The band gap is indirect, from a point near k = (0.49, 0.48, −0.01) to the zone-boundary point k = (0.5, 0, 0). The least direct gap lies at a point near k = (0.5, 0.42, 0). Here k is in the reciprocal axes of the conventional cell."]}, "run_times": {"relaxation_and_ground_state": ["The learned potential PET-MAD, first guess at the structure, which DFT may not use (24 atoms): 12 s on 4 vCPUs (Intel Xeon).", "r²SCAN single point, 2 runs (24 atoms): 10 s (24 k-points) and 22 s (30 k-points, spin-polarised) on 4 vCPUs (AMD EPYC).", "r²SCAN single point (24 atoms, 120 k-points): 11 s on 16 vCPUs (AMD EPYC).", "r²SCAN relaxation (24 atoms, 30 k-points, 10 steps): 13 s on 16 vCPUs (AMD EPYC).", "r²SCAN single point with band energies, 3 runs (24 atoms, 30 k-points): from 12 s (bands at 45 k-points) to 14 s (bands at 93 k-points) on 16 vCPUs (AMD EPYC), summing to 39 s.", "r²SCAN single point with band energies (24 atoms, 30 k-points, bands at 15 k-points): 15 s on 4 vCPUs (AMD EPYC).", "r²SCAN+SOC single point with band energies (24 atoms, 24 k-points, bands at 16 k-points): 17 s on 16 vCPUs (AMD EPYC).", "Together these used 25 vCPU-minutes."]}}